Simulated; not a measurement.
{"property": "XPS core-level shifts at a defect", "host": "4H-SiC", "formula": "SiC", "space_group": "P6_3mc", "defect": "Cl on a site of C", "symbol": "Cl_C(-1)", "charge": -1, "series": ["Core-level shifts of Cl in 4H-SiC", "Core-level shifts of the host's atoms around a guest on a site of C in 4H-SiC"], "method": "Every value is calculated by DFT, and not measured, in the plane-wave PAW program VASP 6.6.1. The cell has 160 sites, on a lattice from r²SCAN in our DFT code, with one mean-value k-point, a cutoff of 410 eV and the PAW files C, Cl_GW and Si_GW. The start is the lowest state of this charge in an earlier search of many sites, shapes and spins, in r²SCAN and HSE06. Its relaxation is in the meta-GGA r²SCAN, as a closed shell. That state's bonds, charges and core levels are used to choose at most three atoms, within 5.5 Å of the defect. On that structure, r²SCAN, the screened hybrid HSE06 and the GGA PBEsol give each one's binding energy as the difference of two total energies (ΔSCF), without and with a whole core hole. Its electron leaves the cell, the valence electrons relax, and the atoms and the other core electrons are held. The hole has no spin, and there is no spin–orbit coupling. Such an energy holds a constant of the PAW file, so only its shift is given, from a reference in the same supercell. Our own code aligns each cell with the perfect one by its far atoms' core levels, and takes out the potential of a charged defect's images, as Kumagai and Oba's point charges (Phys. Rev. B 89, 195205) in the crystal's calculated static permittivity. Bader charges are from critic2, with the smooth valence density summed in the whole density's basins, so they can differ from all-electron ones. The warm-ups start from neutral atoms' density, which in a charged cell draws a harmless warning from VASP's mixer (BRMIX).", "definitions": "A positive shift is to a higher binding energy. It's that between two peaks of one sample, with one Fermi level, in the limit of few defects. A defect that moves the Fermi level also moves all the peaks together, which isn't counted. A charged defect's own potential is counted, with no screening by free carriers or by a nearby defect of the other sign. The initial-state part is from the Kohn–Sham core level in the ground state, and the screening part is the rest, which is negative where the electrons screen the hole better than at the reference. The final state is the one that an SCF with a closed shell reached, and there are no satellites, widths or intensities. Few atoms lie beside a dilute defect, so a shift doesn't show that its peak could be seen. A small v is a vacancy.", "lab_check": "This method missed its lab check, whose mark was a mean miss of 25%. On 36 shifts of a host's atom with one or two known bonds changed, r²SCAN's mean miss was 0.63 eV, or 56% of the measured shifts' mean size (59% in HSE06 and 52% in PBEsol). Of the 34 that were measured at 0.3 eV or more, it gave 33 the right sign and 1 almost no shift, but it gave the smaller shift of Si–H in silicon the wrong sign. All are lines of O, C, Si, Ge or As, so no metal's line was checked, and none was measured at a lone defect in a bulk crystal. They are of the same bond at a surface, at an interface or in a film, where its strain, screening and charge differ. Our shift was too large in 13 of the 14 where our defect was charged (mostly O–H), and too small in 15 of the 22 where it was neutral. On 6 shifts between two forms of a guest, mostly in heavily doped or implanted samples, r²SCAN's mean miss was 2.55 eV (89%), with every sign right. Most of that miss is from two shifts in SiO₂ between forms of opposite charge, which it made about 2.5 times too large.", "known_error": "In our tests in r²SCAN, a cell about twice as large moved 35 shifts at 16 charged defects by a mean 0.02 eV (1.5% of their mean size) and at most 0.08, and 12 shifts at 6 neutral ones by a mean 0.04 eV (6%) and at most 0.15, at a deep defect in silicon. A cutoff of 600 eV with harder PAW files for the light elements moved 20 shifts by a mean 0.01 eV (0.7%). Like atoms' core levels in the perfect cells differ by up to 0.04 eV, and mostly by under 0.01, so a shift of under 0.1 eV means little. Searching 61 defects again, with three times the random moves, found a lower state at 7 of their 183 stable charges (4%).", "notes": ["In our tests on a few gas molecules, the frozen core of this PAW file for Si made Si 2p shifts about 10% larger than all-electron ΔSCF's in PySCF with bonds to F or Cl, and about 20% with bonds to O."], "lines": [{"line": "Cl 2p", "atom": "Cl1", "which": "the defect's own Cl", "neighbours_in_r²SCAN": "4 Si at 2.19 to 2.65 Å", "Bader_charge_in_r²SCAN_e": -0.88, "against": "the line of Cl_C(+3) in the same crystal", "shift_eV": {"r²SCAN": -2.43, "HSE06": -2.46, "PBEsol": -2.35}, "agreement_between_methods": "The three methods agree on the sign. They span 0.11 eV, or 5% of their mean size.", "parts_in_r²SCAN_eV": {"initial_state": -2.54, "screening": 0.11}, "alignment_and_images_included_in_r²SCAN_eV": -1.25, "reference_sites_in_r²SCAN": [{"neighbours": "4 Si at 2.28 to 2.38 Å", "Bader_charge_e": -0.92}]}, {"line": "Si 2p", "atom": "Si5", "which": "the Si whose bonds the defect changes most, or one of several such, which is on or near a site of its own, 2.6 Å from the nearest part of the defect", "neighbours_in_r²SCAN": "3 C at 1.85 Å and 3 Si at 2.48 Å", "Bader_charge_in_r²SCAN_e": 1.87, "against": "the line of Si on the same kind of site in the perfect crystal", "shift_eV": {"r²SCAN": -1.43, "HSE06": -1.49, "PBEsol": -1.28}, "shift_from_the_mean_line_of_all_its_sites_eV": {"r²SCAN": -1.41, "HSE06": -1.47, "PBEsol": -1.26}, "agreement_between_methods": "The three methods agree on the sign. They span 0.21 eV, or 15% of their mean size.", "parts_in_r²SCAN_eV": {"initial_state": -1.02, "screening": -0.41}, "alignment_and_images_included_in_r²SCAN_eV": -0.17, "reference_sites_in_r²SCAN": [{"share": 0.5, "neighbours": "4 C at 1.88 to 1.89 Å", "Bader_charge_e": 2.74, "shift_from_the_mean_eV": -0.02}, {"is_this_atom's": true, "share": 0.5, "neighbours": "4 C at 1.89 to 1.90 Å", "Bader_charge_e": 2.73, "shift_from_the_mean_eV": 0.02}]}, {"line": "C 1s", "atom": "C18", "which": "of the C at and around the defect, the one with the largest initial-state shift, which is on or near a site of its own, 5.4 Å from the nearest part of the defect", "neighbours_in_r²SCAN": "4 Si at 1.86 to 1.89 Å", "Bader_charge_in_r²SCAN_e": -2.75, "against": "the line of C on the same kind of site in the perfect crystal", "shift_eV": {"r²SCAN": -0.48, "HSE06": -0.48, "PBEsol": -0.42}, "shift_from_the_mean_line_of_all_its_sites_eV": {"r²SCAN": -0.5, "HSE06": -0.51, "PBEsol": -0.45}, "agreement_between_methods": "The three methods agree on the sign. They span 0.06 eV, or 13% of their mean size.", "parts_in_r²SCAN_eV": {"initial_state": -0.42, "screening": -0.06}, "alignment_and_images_included_in_r²SCAN_eV": -0.14, "reference_sites_in_r²SCAN": [{"is_this_atom's": true, "share": 0.5, "neighbours": "4 Si at 1.88 to 1.90 Å", "Bader_charge_e": -2.73, "shift_from_the_mean_eV": -0.03}, {"share": 0.5, "neighbours": "4 Si at 1.89 Å", "Bader_charge_e": -2.73, "shift_from_the_mean_eV": 0.03}]}], "structure_in_r²SCAN": {"shape": "One Cl lies on a 4-fold site of C, with 4 Si at 2.19 to 2.65 Å. Of the host's other atoms, these have drawn together: Si–Si from 3.08 to 2.49 Å, Si–Si from 3.08 to 2.48 Å, Si–Si from 3.08 to 2.48 Å, Si–Si from 3.08 to 2.48 Å and Si–Si from 3.08 to 2.50 Å, and 1 more pairs. The site of C that holds Cl is of kind 1 of 2, which has 4 Si at 1.88 to 1.90 Å in the perfect crystal.", "largest_force_eV_per_Å": 0.02, "triplet_above_the_closed_shell_at_this_structure_and_k_point_eV": 0.91, "nearest_and_most_shifted_atoms": {"columns": "atom, x, y and z (Å from the defect's middle), Bader charge (e), and initial-state shift (eV; C 1s, Cl 2p and Si 2p) from its own site in the perfect crystal, or for one of the defect's own atoms from its reference", "rows": ["Cl1 0.000 0.000 0.000 -0.88 -2.54", "Si2 -1.794 -1.027 0.714 +2.72 +0.71", "Si3 -0.007 2.068 0.718 +2.72 +0.68", "Si4 2.128 -1.231 0.865 +1.94 -0.88", "Si5 0.000 -0.002 -2.649 +1.87 -1.02", "C6 1.553 2.683 -0.009 -2.74 +0.11", "C7 -0.003 1.799 2.527 -2.76 +0.12", "C8 -1.566 -0.898 2.523 -2.75 +0.14", "C9 -1.554 -2.687 -0.009 -2.74 +0.13", "C10 -1.562 2.688 -0.010 -2.75 +0.11", "C11 1.513 -0.875 2.573 -2.81 -0.27", "C12 1.515 -2.720 -0.040 -2.79 -0.27", "C13 -3.117 0.007 -0.008 -2.74 +0.15", "C14 3.119 0.044 -0.038 -2.79 -0.27", "C15 -1.604 -0.924 -2.539 -2.81 -0.30", "C16 -0.001 1.847 -2.543 -2.80 -0.31", "C17 1.599 -0.924 -2.546 -2.79 -0.38", "C18 -1.574 0.910 -5.103 -2.75 -0.42", "C19 0.001 -1.819 -5.105 -2.75 -0.41", "C20 1.575 0.908 -5.106 -2.75 -0.40"]}, "references": {"Cl_C(+3)": "One Cl lies on a 4-fold site of C, with 4 Si at 2.28 to 2.38 Å. The site of C that holds Cl is of kind 2 of 2, which has 4 Si at 1.89 Å in the perfect crystal."}, "primitive_cell_Å": ["3.0779 0.0000 0.0000", "-1.5390 2.6655 0.0000", "0.0000 0.0000 10.0772"], "supercell_matrix": [[0, 4, 0], [2, -1, -1], [-5, -2, 0]], "nearest_image_Å": 12.3}, "run_times": ["r²SCAN relaxation in VASP, with core levels and a triplet's single point, 2 runs (160 atoms): 345 to 563 s each on 16 vCPUs (AMD EPYC).", "r²SCAN relaxation of the perfect cell in VASP, with core levels and Bader charges (160 atoms): 369 s on 16 vCPUs (AMD EPYC).", "r²SCAN single point in VASP, and its Bader charges in critic2, 3 runs (160 atoms): 189 to 294 s each on 16 vCPUs (AMD EPYC).", "r²SCAN single points without a core hole and with each, in VASP, from a semilocal warm-up, 4 runs (160 atoms): 379 to 787 s each on 16 vCPUs (AMD EPYC).", "HSE06 single point without a core hole, in VASP, from a semilocal warm-up, 3 runs (160 atoms): 651 to 749 s each on 16 vCPUs (AMD EPYC, Intel Xeon).", "HSE06 single point with a core hole, in VASP, from a semilocal warm-up, 8 runs (160 atoms): 397 to 755 s each on 16 vCPUs (AMD EPYC, Intel Xeon).", "PBEsol single points without a core hole and with each, in VASP, from a semilocal warm-up, 4 runs (160 atoms): 153 to 362 s each on 16 vCPUs (AMD EPYC).", "PBEsol single point without a core hole, in VASP, from a semilocal warm-up (160 atoms): 72 s on 16 vCPUs (AMD EPYC)."]}